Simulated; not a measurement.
{"material": "amorphous Si₅₆H₂₆C₁₃N₅ at 1.908 g/cm³", "family": "covalent amorphous films", "design": {"base": "Si", "second": "N", "second_percent": 5, "third": "C", "third_percent": 13, "fourth": "H", "fourth_percent": 26, "packing": 83}, "nominal_atomic_percent": {"C": 13.0, "H": 26.0, "N": 5.0, "Si": 56.0}, "method": "One cell of this glass, which learned potentials quenched from the melt and DFT then relaxed. One cell's values scatter about the glass's. Springs hindered gas molecules from forming while it was hot, and where there is Si they also hinder any O from bonding to C or H. The density is an input. So fast a quench leaves far more dangling bonds than a real film has, and the composition may really crystallise or unmix. VASP then calculated the cells in r²SCAN+rVV10 at one k-point, without spin. A cell counts as relaxed if no force is over 0.15 eV/Å. A learned potential proposes how the ions follow a strain or a field, and directions in which it slides are pinned. That can leave one cell's modulus a fifth too high. The moduli are Voigt's averages, an upper bound. Neighbours are counted within 0.4 Å of the sum of their covalent radii but not across four-membered rings, and their means are over the atoms other than hydrogen. The mean bond length averages each kind of bond's median, and leaves out bonds to hydrogen. The formation energy is from the elements' crystals and molecules, whose runs had their own cutoff and k-meshes, with no correction. The electrons' responses are plain r²SCAN's. The spectrum is of independent electrons on a finer mesh, with the empty bands raised by HSE06's shift. The index is at 633 nm, from ε∞ in a finite field, with that spectrum's dispersion. A defect's absorption can pull a cell's index below √ε∞.", "check_against_measurements": {"summary": "Against measurements on deposited films, at their measured densities, this method's mean error, and its root-mean-square error in a change, were: Young's modulus 15% high and 31% (9 cases, and 4 with no value); index 31% high and 76% (10 cases, and 7 with no value); dielectric constant κ 4% low and 23% (13 cases, and 1 with no value). Over amorphous materials of all sorts, they were 1% high and 2% for 50 bond lengths, and 1% high and 13% for 53 coordination numbers. The index did no better than predicting no change. No formation energy or thermal conductivity was compared.", "properties": {"Young's modulus": {"bar": "missed, with an error in a change of 31%, against a bar of 22% and 143% for predicting no change", "least_change_taken_as_resolved": "37%"}, "dielectric constant κ": {"bar": "missed, with an error in a change of 23%, against a bar of 15% and 40% for predicting no change", "least_change_taken_as_resolved": "27%"}, "mean bond length": {"bar": "missed, with an error in a change of 2.7% among films, against a bar of 2% and 22% for predicting no change", "least_change_taken_as_resolved": "4%"}, "mean coordination number": {"bar": "missed, with an error in a change of 13% (15% among films), against a bar of 10% and 69% for predicting no change", "least_change_taken_as_resolved": "17%"}}, "failed": {"refractive index": "an error in a change of 76%, against a bar of 3.5% and 18% for predicting no change"}}, "caution": "Some of these results are doubtful; see the notes after them.", "atoms_in_the_cell": {"C": 16, "H": 32, "N": 6, "Si": 68}, "density_g_per_cm3": 1.908, "youngs_modulus_gpa": 68.997, "mean_coordination": 3.911, "mean_bond_length_angstrom": 2.202, "formation_energy_ev_per_atom": 0.101, "pressure_gpa": -1.763, "bulk_modulus_gpa": 41.567, "shear_modulus_gpa": 28.2, "hse06_gap_between_levels_at_gamma_ev": 0.637, "failures": ["It gave no response to a field. Its ε∞ was very uneven or far too large, as a level in the gap can make it, and is left out."], "structure_from_the_learned_potential": {"cubic_cell_side_angstrom": 12.452, "positions_angstrom": {"C": [[11.918, 1.152, 0.118], [2.158, 12.375, 8.872], [0.78, 11.554, 5.062], [6.232, 10.99, 0.174], [8.149, 11.868, 2.421], [0.357, 12.344, 3.748], [7.28, 1.853, 1.133], [7.692, 1.641, 9.232], [5.942, 1.251, 1.681], [3.67, 1.667, 11.903], [4.848, 10.824, 11.98], [0.555, 10.665, 12.341], [5.248, 11.03, 3.061], [10.463, 11.398, 4.392], [1.834, 11.047, 12.31], [2.724, 12.235, 7.46]], "H": [[0.509, 1.155, 6.886], [6.89, 11.51, 11.918], [10.029, 0.022, 7.944], [5.884, 1.526, 2.75], [5.516, 11.335, 4.079], [7.986, 12.173, 5.224], [2.906, 11.177, 7.258], [2.028, 12.095, 12.077], [7.176, 11.028, 8.042], [7.559, 0.738, 9.83], [10.543, 11.611, 11.359], [7.441, 1.424, 8.194], [7.25, 2.934, 1.008], [6.682, 9.998, 0.288], [7.529, 1.417, 0.159], [7.04, 2.431, 9.606], [4.425, 2.201, 11.319], [4.306, 1.962, 8.535], [4.915, 10.098, 11.161], [2.833, 11.932, 9.609], [4.566, 11.753, 11.493], [11.085, 10.54, 8.952], [8.834, 3.748, 11.204], [0.34, 9.631, 0.169], [1.202, 11.854, 8.967], [8.729, 1.97, 9.293], [3.707, 0.254, 7.383], [1.995, 0.968, 9.15], [0.524, 1.324, 12.352], [11.368, 1.633, 11.756], [3.58, 0.67, 11.488], [2.721, 2.183, 11.744]], "N": [[10.789, 11.056, 1.429], [2.289, 1.498, 4.942], [3.081, 0.797, 2.321], [8.127, 9.722, 4.42], [0.574, 2.379, 2.636], [10.325, 1.328, 2.706]], "Si": [[5.317, 3.71, 4.797], [0.53, 7.178, 1.84], [10.965, 6.572, 6.384], [3.585, 8.757, 8.448], [7.23, 5.634, 2.377], [8.153, 9.922, 7.799], [0.48, 4.8, 8.976], [3.472, 11.479, 2.636], [8.635, 11.323, 4.192], [11.109, 0.699, 4.183], [5.639, 9.158, 2.867], [5.51, 5.908, 3.917], [1.438, 4.545, 5.067], [4.329, 6.371, 8.248], [4.144, 1.793, 1.261], [1.518, 8.345, 9.822], [8.871, 3.499, 5.648], [8.55, 1.253, 2.498], [7.802, 8.372, 9.555], [11.841, 6.22, 10.661], [1.573, 0.426, 6.139], [3.898, 3.204, 7.823], [0.442, 9.036, 3.262], [8.046, 8.981, 2.833], [1.666, 1.174, 3.303], [5.493, 4.69, 6.947], [11.563, 10.684, 5.755], [1.738, 6.663, 8.13], [9.365, 8.912, 11.461], [1.808, 7.513, 5.838], [6.319, 5.324, 0.21], [5.469, 8.079, 4.985], [2.869, 4.732, 9.353], [11.557, 2.098, 1.689], [10.642, 4.18, 2.199], [2.147, 10.366, 4.347], [7.344, 2.261, 4.457], [12.191, 4.491, 6.726], [3.144, 5.44, 11.622], [8.977, 6.919, 3.163], [10.759, 6.426, 1.72], [1.314, 6.919, 11.889], [11.646, 10.986, 2.944], [4.911, 7.02, 11.803], [4.183, 4.282, 0.976], [8.241, 5.119, 11.237], [11.468, 8.635, 10.049], [3.766, 6.123, 2.444], [11.031, 2.645, 5.654], [12.273, 3.532, 3.771], [8.569, 3.998, 3.316], [6.354, 11.863, 1.842], [3.364, 10.285, 0.608], [9.878, 6.618, 12.026], [8.772, 6.759, 5.559], [8.468, 6.131, 9.077], [1.841, 6.358, 3.688], [7.81, 5.141, 7.004], [10.31, 11.02, 7.745], [4.178, 8.166, 1.269], [3.525, 9.034, 5.964], [12.137, 8.385, 5.427], [7.626, 8.799, 5.791], [11.517, 11.758, 0.013], [5.426, 7.957, 9.695], [9.127, 10.532, 1.363], [10.604, 7.021, 8.653], [3.121, 2.944, 5.502]]}}, "structure_relaxed_by_dft": {"cubic_cell_side_angstrom": 12.452, "positions_angstrom": {"C": [[11.906, 1.14, 0.105], [2.101, 0.033, 8.93], [0.764, 11.541, 5.071], [6.21, 11.007, 0.2], [8.147, 11.893, 2.473], [0.351, 12.343, 3.749], [7.273, 1.858, 1.136], [7.765, 1.776, 9.054], [5.928, 1.256, 1.69], [3.587, 1.666, 11.911], [4.813, 10.879, 12.018], [0.531, 10.642, 12.293], [5.248, 11.008, 3.1], [10.465, 11.391, 4.388], [1.806, 11.038, 12.388], [2.604, 12.165, 7.519]], "H": [[0.46, 1.184, 6.863], [6.878, 11.523, 11.945], [10.04, 0.003, 7.92], [5.858, 1.563, 2.756], [5.525, 11.296, 4.127], [8.031, 12.147, 5.317], [2.571, 11.077, 7.38], [1.982, 12.113, 12.274], [7.228, 11.058, 8.046], [7.776, 0.875, 9.67], [10.51, 11.628, 11.334], [7.455, 1.514, 8.04], [7.231, 2.943, 1.011], [6.642, 10.002, 0.292], [7.521, 1.424, 0.157], [7.064, 2.502, 9.472], [4.36, 2.133, 11.285], [4.486, 1.812, 8.439], [4.864, 10.198, 11.153], [2.698, 11.962, 9.684], [4.522, 11.842, 11.597], [11.124, 10.583, 8.957], [8.911, 3.8, 11.293], [0.301, 9.584, 12.451], [1.062, 12.162, 9.063], [8.765, 2.212, 9.026], [3.658, 12.438, 7.397], [2.137, 1.106, 9.149], [0.518, 1.317, 12.341], [11.354, 1.62, 11.737], [3.381, 0.683, 11.499], [2.68, 2.271, 11.786]], "N": [[10.781, 11.068, 1.409], [2.292, 1.46, 4.956], [3.096, 0.78, 2.35], [8.111, 9.727, 4.404], [0.584, 2.355, 2.617], [10.324, 1.317, 2.716]], "Si": [[5.321, 3.701, 4.745], [0.549, 7.176, 1.821], [10.987, 6.554, 6.417], [3.578, 8.682, 8.423], [7.27, 5.657, 2.431], [8.168, 9.919, 7.792], [0.592, 4.66, 8.947], [3.475, 11.467, 2.67], [8.637, 11.325, 4.233], [11.105, 0.704, 4.196], [5.661, 9.137, 2.855], [5.52, 5.923, 3.926], [1.492, 4.503, 5.044], [4.306, 6.319, 8.189], [4.136, 1.774, 1.257], [1.46, 8.333, 9.763], [8.893, 3.526, 5.629], [8.531, 1.28, 2.513], [7.761, 8.387, 9.557], [11.843, 6.071, 10.653], [1.532, 0.417, 6.154], [4.028, 3.092, 7.818], [0.428, 9.041, 3.235], [8.069, 8.991, 2.804], [1.665, 1.155, 3.311], [5.537, 4.64, 6.928], [11.557, 10.661, 5.745], [1.726, 6.58, 8.094], [9.309, 8.996, 11.448], [1.785, 7.529, 5.833], [6.361, 5.352, 0.268], [5.489, 8.06, 4.99], [2.973, 4.623, 9.341], [11.55, 2.093, 1.676], [10.65, 4.178, 2.204], [2.136, 10.354, 4.369], [7.334, 2.234, 4.49], [12.266, 4.449, 6.711], [3.207, 5.422, 11.595], [9.023, 6.958, 3.18], [10.773, 6.425, 1.719], [1.325, 6.854, 11.809], [11.64, 11.001, 2.924], [4.96, 7.024, 11.782], [4.223, 4.276, 0.983], [8.281, 5.156, 11.282], [11.395, 8.51, 10.198], [3.782, 6.131, 2.447], [11.045, 2.654, 5.623], [12.304, 3.524, 3.752], [8.596, 4.008, 3.348], [6.353, 11.868, 1.885], [3.35, 10.281, 0.644], [9.917, 6.702, 12.026], [8.791, 6.765, 5.578], [8.423, 6.142, 9.099], [1.865, 6.359, 3.718], [7.826, 5.154, 7.01], [10.333, 10.999, 7.751], [4.189, 8.163, 1.25], [3.539, 9.012, 5.965], [12.12, 8.376, 5.38], [7.643, 8.804, 5.785], [11.504, 11.748, 12.43], [5.449, 7.936, 9.656], [9.103, 10.571, 1.393], [10.612, 6.941, 8.707], [3.158, 2.893, 5.506]]}}, "notes_on_the_results": {"known_limit": "A later test found that the cells of amorphous Si₅₆H₂₆C₁₃N₅ at 1.908 g/cm³ (a packing of 83) have partly unmixed. On average, Si is 79% of the atoms in a cell's richer half and 40% in the other, where a random mix would give about 63% and 49%. The means over the cells may therefore depend on their size, and needn't be a uniform film's. "}, "run_times": ["melt and quenches on learned NEPs in LAMMPS, and an anneal on PET-MAD-S 1.6, 6 runs (122 to 123 atoms): 4,452 to 5,235 s each on 4 vCPUs (AMD EPYC, Intel Xeon).", "r²SCAN+rVV10 relaxation in VASP, 6 runs (122 to 123 atoms): 611 to 1,535 s each on 16 vCPUs (AMD EPYC, Intel Xeon).", "r²SCAN response to a field in VASP, 3 runs (122 to 123 atoms): 2,064 to 2,372 s each on 16 vCPUs (AMD EPYC).", "r²SCAN+rVV10 force constants in VASP, 3 runs (122 to 123 atoms): 955 to 1,319 s each on 16 vCPUs (AMD EPYC).", "r²SCAN+rVV10 elastic constants in VASP, 6 runs (122 to 123 atoms): 1,195 to 1,577 s each on 16 vCPUs (AMD EPYC, Intel Xeon).", "HSE06 levels in VASP, 4 runs (122 to 123 atoms): 136 to 214 s each on 16 vCPUs (AMD EPYC, Intel Xeon).", "r²SCAN optical spectrum in VASP, 4 runs (122 to 123 atoms): 748 to 1,061 s each on 16 vCPUs (AMD EPYC, Intel Xeon).", "r²SCAN response to a field in VASP, with no result: 123 s on 16 vCPUs (AMD EPYC)."]}